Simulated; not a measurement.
{"formula": "Mo2O5", "space_group": "I-4", "property": "Bader charges", "method": {"name": "r²SCAN+U (U = 2.7 eV on Mo), with Bader's analysis of the density", "program": "our DFT code", "known_error": "In our tests on over 100 crystals, our DFT code's and VASP's mean charges of an element differed by 0.01 e in the median, and by about 0.3 e at most, in perchlorates, where our DFT code's match a calculation with all the electrons."}, "notes": ["Sites are numbered by element in the order of the structure's list, and are given only where an element's atoms differ by 0.05 e or more.", "A Bader charge is not an oxidation state: in a salt it's usually smaller, and in an alloy it also counts how the atoms share the space.", "Our own script averages the atoms' charges, and gives any maximum of the density on a bond between two like atoms of a non-metal or metalloid to those atoms.", "Electrons between the atoms, as in an electride, count as an atom's unless the density has a maximum there.", "The remaining notes are on the crystal's structure and ground state.", "r²SCAN+U can choose the wrong magnetic order, or give one to a crystal that really has none."], "caution": "The crystal's structure or ground state is in some doubt; see the notes after the results.", "structure": {"cell": {"a": 15.619, "c": 3.875}, "sites": [["Mo", "2a", 0, 0, 0], ["Mo", "2c", 0, 0.5, 0.25], ["Mo", "8g", 0.0854, 0.2273, -0.0014], ["Mo", "8g", 0.1374, 0.6818, 0.9986], ["O", "2b", 0, 0, 0.5], ["O", "8g", 0.0207, 0.7215, -0.0011], ["O", "8g", 0.0563, 0.1193, 0.0004], ["O", "8g", 0.0593, 0.4259, 0.4979], ["O", "8g", 0.108, 0.2538, 0.4994], ["O", "8g", 0.1545, 0.654, 0.5006], ["O", "8g", 0.1812, 0.7836, 1.002]], "relaxed_in": "r²SCAN+U (U = 2.7 eV on Mo)", "starting_structure": "a calculated one from the Open Quantum Materials Database"}, "values": {"mean_charges_e": {"Mo": 2.66, "O": -1.07}, "charges_of_unlike_sites_e": {"Mo1": 2.47, "Mo2": 2.81, "Mo3": 2.67, "Mo4": 2.67, "O1": -1.03, "O2": -1.05, "O3": -1.0, "O4": -1.05, "O5": -1.16, "O6": -1.17, "O7": -0.97}, "mean_basin_volumes_Å3": {"Mo": 10.1, "O": 14.4}}, "ground_state": {"method": "r²SCAN+U", "program": "our DFT code", "energy_above_hull_meV_per_atom": 56, "magnetic_order": "ferrimagnetic", "kind_of_order_is_decided_in_this_method": false}, "notes_on_the_results": {"notes": ["The basins leave out 3% of the cell, where the density is under 0.001 electrons per bohr³.", "The remaining notes are on the crystal's structure and ground state.", "Another structure of this formula, one from the Materials Project in space group Pmmn, lies 6 meV per atom below the crystal.", "The magnetic order is undecided, since the runs disagree on how the lowest states rank.", "A U works against bonds between atoms of Mo or W, and favours moments in their place. In this crystal, atoms of Mo or W have moments, and their polyhedra share edges or faces. Not all such neighbours really bond. But if these do, their moments, their couplings and the gap may be false, and a form with shorter bonds may be more stable. An oxide may also seem much more stable than it is: of 36 with such moments, the U lowered the energy above the hull in 28, and by over 100 meV per atom in 11.", "The crystal comes out as a metal with its U, which suits insulators: a U favours moments, and an order of charges or orbitals that would open a gap can be missed."]}, "run_times": {"this_property": ["Our DFT code, r²SCAN+U single point with Bader charges (35 atoms, 324 k-points, spin-polarised): 3.3 min on 16 vCPUs (AMD EPYC)."]}}